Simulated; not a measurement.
{"formula": "Zr2TiIn", "space_group": "C2/m", "property": "relaxed structure and formation energy", "method": {"name": "r²SCAN", "program": "dft", "known_error": "On alloys and other crystals with few anions or none in our tests, it missed measured formation enthalpies by 0.05 eV per atom and volumes by 1.5% on average. Its competing phases and elements may have used any of our builds. Put on one zero, their energies agreed within 0.13 meV per atom in nine of ten, but about one magnetic run in fifty ended in another state."}, "notes": ["A learned potential took the relaxation's first steps, and DFT finished it. No distortion of lower symmetry was looked for, except any that an order of spins or orbitals brings, so the crystal may be unstable against one.", "The hull is built from a list of measured and predicted phases of these elements, in the same method. Most of those were relaxed by a learned potential and then loosely by DFT, which in a few left the potential's cell as it was.", "In our tests the cohesive energies of 22 transition metals missed by 0.4 eV per atom on average, and a compound carries its elements' errors in proportion.", "The states at the Fermi level are averaged over about 0.1 eV.", "The formation energy is relative to ω-Zr (lower in r²SCAN than its usual form), ω-Ti (lower in r²SCAN than its usual form) and tetragonal In.", "Our list of phases has no other structure of this formula, so none was compared.", "r²SCAN can give a metal moments that are too large, or that the real one lacks, and can choose the wrong order."], "structure": {"cell": {"a": 10.418, "b": 6.343, "c": 5.257, "beta": 99.5}, "sites": [["Zr", "8j", 0.1222, 0.2512, 0.2841], ["Ti", "4i", 0.1177, 0, 0.7909], ["In", "4i", 0.3618, 0, 0.2053]], "relaxed_in": "r²SCAN", "before_relaxation": {"source": "a calculated one from the Alexandria database", "space_group": "C2/m", "cell": {"a": 10.518, "b": 6.36, "c": 5.248, "beta": 104.64}, "sites": [["Zr", "8j", 0.1237, 0.25, 0.2752], ["Ti", "4i", 0.1074, 0, 0.7546], ["In", "4i", 0.3626, 0, 0.2137]]}}, "values": {"formation_energy_eV_per_atom": -0.223, "energy_above_hull_meV_per_atom": 42, "cohesive_energy_eV_per_atom": 4.84, "band_gap_eV": 0.0, "states_at_fermi_level_per_eV_per_atom": 0.81, "unenhanced_sommerfeld_coefficient_mJ_per_K2_per_mol_of_atoms": 1.91, "density_g_per_cm3": 6.69, "volume_Å3_per_atom": 21.41, "magnetic_order": "antiferromagnetic", "kind_of_order_is_decided_in_this_method": true, "net_moment_μB_per_formula_unit": 0.0, "dimensions_of_bonding": 3, "is_polar": false, "nearest_neighbours_Å": {"Zr–Ti": 2.93, "Zr–In": 3.05}, "neighbours": {"Zr": "4 Ti at 2.93 to 3.22 Å, 4 In (2 at 3.05, 1 at 3.09 and 1 at 3.11 Å) and 5 Zr (3 at 3.16 to 3.20 and 2 at 3.59 to 3.68 Å)", "Ti": "8 Zr at 2.93 to 3.22 Å and 3 In (1 at 3.06 and 2 at 3.18 Å)", "In": "8 Zr (4 at 3.05, 2 at 3.09 and 2 at 3.11 Å) and 3 Ti (1 at 3.06 and 2 at 3.18 Å)"}, "shortest_distances_of_other_pairs_Å": {"Ti–Ti": 3.55, "In–In": 3.87}, "lowest_mixture_of_other_formulas": [{"formula": "Zr3In", "space_group": "Pm-3m", "share_of_atoms": 0.667, "formation_energy_eV_per_atom": -0.298, "structure_is_from": "the Materials Project"}, {"formula": "Ti3In", "space_group": "I4/mmm", "share_of_atoms": 0.333, "formation_energy_eV_per_atom": -0.197, "structure_is_from": "the Materials Project"}], "energy_above_that_mixture_meV_per_atom": 42}, "run_times": {"relaxation_and_ground_state": ["The learned potential PET-MAD, first guess at the structure, which DFT may not use (8 atoms): 12 s on 4 vCPUs (AMD EPYC).", "r²SCAN single point, 5 runs (8 atoms): from 13 s (60 k-points, spin-polarised) to 38 s (297 k-points, light settings) on 4 vCPUs, summing to 95 s.", "r²SCAN single point, 23 runs: from 9 s (8 atoms, 512 k-points) to 38 s (16 atoms, 256 k-points, spin-polarised) on 16 vCPUs (AMD EPYC), summing to 6.5 min.", "r²SCAN relaxation, 5 runs (spin-polarised): from 27 s to 55 s (both of those: 8 atoms, 216 k-points, 8 steps) on 16 vCPUs (AMD EPYC), summing to 3.3 min.", "r²SCAN single point with band energies (8 atoms, 512 k-points, bands at 399 k-points, spin-polarised): 67 s on 16 vCPUs (AMD EPYC).", "Together these used 3.0 vCPU-hours."]}}